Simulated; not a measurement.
{"formula": "MnSb2F12", "space_group": "P-1", "property": "dielectric response", "method": {"name": "PBEsol+U (U = 3.9 eV on Mn) perturbation theory, at 0 K, in its magnetic order", "program": "dft", "known_error": "In our tests of PBEsol on magnetic insulators, nearly all with a U, the electronic permittivity was typically 17% above the measured one (17 crystals, whose mean errors ran from 5 to 40%), and the static one typically 15% off, mostly too high, and at worst by about 43% (19, many measured at room temperature), but no tested crystal was made of layers or chains."}, "notes": ["The indices and the reflectance, at normal incidence, hold well below the gap and above the vibrations, and the polarisability is by Clausius and Mossotti's relation. A single permittivity is a mean over directions, and the single index and the reflectance follow from the mean electronic permittivity. The principal indices are listed lowest first, and the birefringence is their spread.", "Tensors have x along a and y in the plane of a and b, and a Born tensor is that of the atom at its site's listed position, with a row for each direction of the field. An element's sites are numbered in the structure's order.", "The listed frequencies are harmonic, at Γ and transverse, with each degenerate set given once. Stability away from Γ wasn't calculated.", "The values leave out spin–orbit coupling.", "The remaining notes are on the crystal's structure and ground state.", "In our tests on five chlorides and bromides, the gap in r²SCAN with a U was up to 1.5 eV too narrow. We have tested no fluoride, whose gap may be several eV too narrow.", "r²SCAN+U+rVV10 can choose the wrong magnetic order, or give one to a crystal that really has none."], "structure": {"cell": {"a": 4.988, "b": 5.497, "c": 8.547, "alpha": 74.42, "beta": 89.86, "gamma": 63.13}, "sites": [["Mn", "1a", 0, 0, 0], ["Sb", "2i", 0.2569, 0.5153, 0.7292], ["F", "2i", 0.0337, 0.2583, 0.4536], ["F", "2i", -0.0037, 0.7292, 0.8657], ["F", "2i", 0.0652, 0.2728, 0.7939], ["F", "2i", 0.4473, 0.7431, 0.7125], ["F", "2i", 0.4737, 0.7334, 0.0646], ["F", "2i", 0.4651, 0.7369, 0.3706]], "relaxed_in": "r²SCAN+U+rVV10 (U = 1.7 eV on Mn)", "starting_structure": "a measured one from the Crystallography Open Database"}, "values": {"static_permittivity": 4.46, "electronic_permittivity": 2.14, "ionic_permittivity": 2.32, "refractive_index": 1.46, "principal_refractive_indices": [1.45, 1.464, 1.47], "birefringence": 0.021, "reflectance_below_the_gap": 0.035, "electronic_polarisability_Å3_per_formula_unit": 15.2, "static_permittivity_tensor": [[4.57, -0.12, 0.11], [-0.12, 4.8, -0.06], [0.11, -0.06, 4.01]], "electronic_permittivity_tensor": [[2.14, 0, -0.01], [0, 2.16, 0], [-0.01, 0, 2.1]], "born_charges_e": [{"site": "Mn", "mean": 2.47, "tensor": [[2.51, -0.08, -0.24], [0.05, 2.72, -0.06], [0.17, -0.04, 2.18]]}, {"site": "Sb", "mean": 3.94, "tensor": [[3.97, 0.04, 0.15], [-0.06, 3.92, 0.02], [-0.16, 0.01, 3.93]]}, {"site": "F1", "mean": -0.73, "tensor": [[-0.68, 0.07, -0.17], [0.08, -0.6, 0.1], [-0.2, 0.13, -0.92]]}, {"site": "F2", "mean": -0.99, "tensor": [[-0.67, 0.1, 0.09], [0.11, -1.4, -0.59], [0.08, -0.5, -0.91]]}, {"site": "F3", "mean": -1.01, "tensor": [[-1.29, -0.46, 0.46], [-0.44, -0.88, 0.3], [0.4, 0.27, -0.87]]}, {"site": "F4", "mean": -0.73, "tensor": [[-0.86, -0.19, 0], [-0.19, -0.73, 0], [0.06, 0.03, -0.59]]}, {"site": "F5", "mean": -0.98, "tensor": [[-1.08, 0.34, -0.46], [0.34, -0.84, 0.33], [-0.38, 0.28, -1.01]]}, {"site": "F6", "mean": -0.73, "tensor": [[-0.64, 0.13, 0.06], [0.14, -0.83, -0.14], [0.11, -0.2, -0.73]]}], "infrared_active_frequencies_cm-1": [57, 65, 68, 150, 154, 157, 180, 192, 209, 242, 247, 249, 277, 291, 300, 482, 490, 551, 650, 654, 666], "permittivity_that_each_adds": [0.12, 0.02, 0.06, 0.1, 0.12, 0.22, 0.25, 0.24, 0.29, 0.13, 0.09, 0.03, 0.05, 0.1, 0.06, 0.09, 0.08, 0.1, 0.04, 0.05, 0.04], "other_optical_frequencies_cm-1": [51, 52, 58, 77, 92, 122, 165, 173, 186, 242, 255, 257, 265, 280, 299, 464, 470, 585, 650, 658, 681], "highest_polar_longitudinal_frequency_cm-1": 693}, "ground_state": {"method": "r²SCAN+U+rVV10", "program": "dft", "energy_above_hull_meV_per_atom": 0, "magnetic_order": "antiferromagnetic"}, "notes_on_the_results": {"notes": ["Perturbation theory here doesn't take r²SCAN+U+rVV10 with spin, so the crystal was relaxed again in PBEsol+U, with a U of 3.9 eV on Mn. These results are for that crystal, and the structure that is given is the one from which it began. The new cell is 16.5% larger, and its gap on the k-mesh is 3.55 eV.", "Light that passes straight through the layers has indices of 1.464 and 1.470, which differ by 0.006.", "Of the 2.32 that the ions add to the mean permittivity, 0.29 comes from the vibration at 209 cm⁻¹ (kinetic energy 73% F and 22% Mn), 0.25 from that at 180 cm⁻¹ (52% F and 43% Mn) and 0.24 from that at 192 cm⁻¹ (57% F and 35% Mn). The lowest vibration that adds 0.1 or more is at 57 cm⁻¹ (89% F and 11% Mn), and adds 0.12. The polar vibrations' mean frequency, weighted by what each adds and taken over inverse squares, is 148 cm⁻¹.", "The lowest optical vibration's kinetic energy is 64% F and 36% Sb, and the highest one's 83% F and 17% Sb.", "In PBEsol+U the crystal relaxed again to a c axis 9% longer than the given structure's. So the given structure's own values may differ.", "The structure's symmetry forbids piezoelectricity.", "The remaining notes are on the crystal's structure and ground state.", "Its volume ends 7% smaller than in the measured structure from which it began. The calculation leaves out thermal and zero-point expansion."]}, "run_times": {"this_property": ["PBEsol+U single point (30 atoms, 24 k-points, spin-polarised): 6 s on 16 vCPUs (AMD EPYC).", "PBEsol+U relaxation, 3 runs (30 atoms, spin-polarised): from 36 s (24 k-points, 2 steps) to 2.4 min (24 k-points, 22 steps) on 16 vCPUs, summing to 4.1 min.", "PBEsol+U single point with band energies, 2 runs (30 atoms, 84 k-points, spin-polarised): 47 s (bands at 14 k-points) and 53 s (bands at 69 k-points) on 16 vCPUs (AMD EPYC).", "PBEsol+U DFPT Γ-point phonons, permittivity and Born charges with their ground state (30 atoms, 24 k-points, spin-polarised): 40 min on 16 vCPUs (AMD EPYC).", "Together these used 12 vCPU-hours."]}}